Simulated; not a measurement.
{"formula": "Sc6As5S", "space_group": "C2/m", "property": "Bader charges", "method": {"name": "r²SCAN, with Bader's analysis of the density", "program": "our DFT code", "known_error": "In our tests on over 100 crystals, our DFT code's and VASP's mean charges of an element differed by 0.01 e in the median, and by about 0.3 e at most, in perchlorates, where our DFT code's match a calculation with all the electrons."}, "notes": ["A Bader charge is not an oxidation state: in a salt it's usually smaller, and in an alloy it also counts how the atoms share the space.", "Our own script averages the atoms' charges, and gives any maximum of the density on a bond between two like atoms of a non-metal or metalloid to those atoms.", "Electrons between the atoms, as in an electride, count as an atom's unless the density has a maximum there."], "values": {"mean_charges_e": {"Sc": 1.68, "As": -1.72, "S": -1.48}, "mean_basin_volumes_Å3": {"Sc": 11.0, "As": 29.6, "S": 26.5}}, "structure": {"cell": {"a": 6.658, "b": 11.524, "c": 6.654, "beta": 109.48}, "sites": [["Sc", "4i", 0.2503, 0, 0.751], ["Sc", "8j", 0.2498, 0.3334, 0.7498], ["As", "2a", 0, 0, 0], ["As", "4g", 0, 0.3333, 0], ["As", "4h", 0, 0.1667, 0.5], ["S", "2d", 0, 0.5, 0.5]], "relaxed_in": "r²SCAN", "starting_structure": "a calculated one from the Alexandria database"}, "ground_state": {"method": "r²SCAN", "program": "our DFT code", "energy_above_hull_meV_per_atom": 0, "magnetic_order": "none"}, "run_times": {"this_property": ["Our DFT code, r²SCAN single point with Bader charges (12 atoms, 448 k-points): 15 s on 16 vCPUs (AMD EPYC)."]}}